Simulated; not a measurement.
{"formula": "NiSn(PO4)2", "space_group": "P2_1/m", "property": "lattice thermal conductivity", "of": {"temperature_K": 300}, "method": {"name": "the phonons' Boltzmann equation with three-phonon, four-phonon and isotope scattering but none by spins, and wave-like tunnelling between branches, on forces from r²SCAN+U", "program": "The DFT code, phono3py 4.13 and FourPhonon 1.3, with our own scripts for the force constants", "known_error": "In our test of r²SCAN near 300 K on 44 crystals that are bonded in three dimensions, it lay typically 13% above single crystals' measured values and 50% above polycrystals', and one in ten was off by a factor of 2. None of those was a metal or a magnet, or held hydrogen."}, "notes": ["The crystal is taken as perfectly ordered, and any mixing of its elements on one kind of site, as in a solid solution, would usually lower the conductivity, and greatly if their masses differ widely.", "The conductivity is a mean over directions, for the perfect lattice as it is at 0 K, whether or not that survives to this temperature.", "The force constants were fitted to the forces in 36 randomly displaced supercells, with Born charges found by perturbation theory with PBEsol+U, on the crystal as relaxed in that, with a U of 6.2 eV on Ni.", "The strongest bonds set the cubic forces' share, which says little of a loosely held atom.", "The carriers' medians are weighted by the heat that each mode carries, and that of the free path needn't be the product of the other two. These medians follow whichever modes still carry the heat, so more scattering can raise them.", "Branches are counted from the lowest at each wavevector.", "The phonons' mesh has 315 wavevectors, and a listed mode's share of the heat is that of all its equivalent wavevectors together. The modes nearest Γ also stand for the longer waves that the mesh misses, so their shares, and those of the lowest frequencies, depend on the mesh.", "Tunnelling between branches is in the conductivity, and is left out of the shares of the heat and of the medians.", "An element's sites are numbered in the order in which the structure lists them.", "The heat capacity and the diffusivity too are the vibrations' alone.", "Wavevectors q are in the reciprocal axes of the conventional cell.", "The values leave out spin–orbit coupling.", "The remaining notes are on the crystal's structure and ground state.", "In our tests on oxides of divalent Mn or Ni, the gap in r²SCAN with a U was mostly too narrow, by up to 1.8 eV.", "r²SCAN+U can choose the wrong magnetic order, or give one to a crystal that really has none."], "structure": {"cell": {"a": 4.856, "b": 5.828, "c": 9.839, "beta": 90.27}, "sites": [["Ni", "2e", 0.0725, 0.25, 0.2253], ["Sn", "2e", 0.4385, 0.25, 0.7258], ["P", "2e", 0.6142, 0.25, 0.4097], ["P", "2e", 0.8739, 0.25, 0.9144], ["O", "2e", 0.1822, 0.25, 0.8834], ["O", "2e", 0.309, 0.25, 0.3888], ["O", "2e", 0.6865, 0.25, 0.5618], ["O", "2e", 0.8291, 0.25, 0.0643], ["O", "4f", 0.2372, 0.5424, 0.6607], ["O", "4f", 0.2764, 0.5466, 0.1621]], "relaxed_in": "r²SCAN+U (U = 2.4 eV on Ni)", "starting_structure": "a calculated one from the Materials Project"}, "values": {"conductivity_W_per_m_K": 7.4, "conductivity_by_axis_W_per_m_K": {"a": 7.8, "b": 8.0, "c": 6.3}, "principal_conductivities_W_per_m_K": [6.1, 8.0, 8.0], "isotopically_pure_conductivity_W_per_m_K": 7.4, "conductivity_in_100_nm_grains_W_per_m_K": 4.4, "conductivity_by_axis_within_one_100_nm_grain_W_per_m_K": {"a": 4.4, "b": 5.1, "c": 3.6}, "frequency_below_which_heat_is_carried_in_100_nm_grains_cm-1": {"50%": 79, "90%": 170}, "percent_of_heat_by_the_lowest_three_branches_in_100_nm_grains": 68, "lattice_thermal_diffusivity_mm2_per_s": 3.2, "isochoric_heat_capacity_MJ_per_m3_K": 2.33, "heat_carriers": {"median_free_path_nm": 59, "median_speed_km_per_s": 3.1, "median_lifetime_ps": 18, "percent_of_heat_capacity_that_carries_half_the_heat": 0.75}, "frequency_below_which_heat_is_carried_cm-1": {"50%": 58, "90%": 126}, "percent_of_heat_by_frequency_cm-1": {"0 to 40": 22, "40 to 60": 29, "60 to 80": 16, "80 to 100": 15, "100 to 120": 6, "120 to 140": 3, "140 to 160": 1, "160 to 180": 1, "180 to 200": 1, "over 200": 4}, "percent_of_heat_by_branch": {"1": 25, "2": 32, "3": 23, "4": 5, "5": 4, "6": 2, "7 to 72": 9}, "modes_that_carry_the_most_heat": [{"branch": 3, "at": "q = (1/9, 0, 0)", "equivalent_wavevectors": 2, "frequency_cm-1": 40, "speed_km_per_s": 5.0, "lifetime_ps": 62, "percent_of_heat": 3.9}, {"branch": 2, "at": "q = (0, 1/7, 0)", "equivalent_wavevectors": 2, "frequency_cm-1": 29, "speed_km_per_s": 3.5, "lifetime_ps": 86, "percent_of_heat": 2.8}, {"branch": 2, "at": "q = (0, 0, 1/5)", "equivalent_wavevectors": 2, "frequency_cm-1": 24, "speed_km_per_s": 3.5, "lifetime_ps": 110, "percent_of_heat": 2.8}, {"branch": 2, "at": "q = (1/9, 1/7, 0)", "equivalent_wavevectors": 4, "frequency_cm-1": 40, "speed_km_per_s": 3.5, "lifetime_ps": 54, "percent_of_heat": 2.8}, {"branch": 3, "at": "q = (0, 0, 1/5)", "equivalent_wavevectors": 2, "frequency_cm-1": 34, "speed_km_per_s": 4.2, "lifetime_ps": 66, "percent_of_heat": 2.4}, {"branch": 2, "at": "q = (1/9, 0, 0)", "equivalent_wavevectors": 2, "frequency_cm-1": 25, "speed_km_per_s": 3.4, "lifetime_ps": 80, "percent_of_heat": 2.2}, {"branch": 2, "at": "q = (0, 1/7, 1/5)", "equivalent_wavevectors": 4, "frequency_cm-1": 40, "speed_km_per_s": 3.7, "lifetime_ps": 36, "percent_of_heat": 2.1}, {"branch": 1, "at": "q = (1/9, 1/7, 0)", "equivalent_wavevectors": 4, "frequency_cm-1": 38, "speed_km_per_s": 3.4, "lifetime_ps": 40, "percent_of_heat": 2.0}], "heat_capacity_weighted_anharmonic_linewidth_percent_of_frequency": 1.4, "cubic_forces_at_classical_thermal_displacements_percent_of_harmonic": 12, "four_phonon_percent_of_heat_carrying_phonons_scattering": 5, "tunnelling_percent_of_conductivity": 3}, "ground_state": {"method": "r²SCAN+U", "program": "dft", "energy_above_hull_meV_per_atom": 33, "magnetic_order": "antiferromagnetic"}, "notes_on_the_results": {"notes": ["The direction of the lowest principal value lies 20° from c.", "The forces are those of the antiferromagnetic state that was calculated, at 0 K. Its spins then have less symmetry than the crystal, so the fit averages the force constants over their domains, and misses the harmonic forces by 0.4%. Heat that the spins carry is left out, and so is their scattering of phonons. That scattering would lower the lattice's part, above all where the spins are disordered. In our test at 300 K, MnF₂, MnO and MnTe, and NiO and Fe₂O₃ with a U, came out at 0.7 to 1.4 times their measured conductivities, but Cr₂O₃ at 3.4 times.", "The conductivity would be 6% higher without four-phonon scattering, and unchanged in the relaxation-time approximation.", "Our own correction for the longest sound waves, which phono3py's mesh samples poorly, gives 16% of the conductivity.", "The grains' walls are taken to scatter every phonon. The conductivity in grains includes 0.24 W/(m K) of tunnelling, which was calculated again with the walls' scattering added to the modes' widths. The values by axis within one grain include tunnelling.", "Tunnelling isn't calculated again for the mean values without four-phonon scattering and with one isotope of each element, but is held at 0.23 W/(m K).", "By the fitted force constants, the lowest optical mode at Γ is 71 cm⁻¹, moving the atoms mostly along a, with 34% of its kinetic energy on Sn, 34% on O (14% on O6), 18% on Ni and 14% on P; and the lowest mode of the waves that double the cell, at q = (0, 0, 1/2), is 43 cm⁻¹, moving the atoms mostly along a, with 36% of its kinetic energy on Sn, 33% on O (11% on O6), 16% on P (11% on P2) and 16% on Ni. A mode can be low because its atoms are heavy, so these shares needn't show which atom is held most loosely.", "A separate calculation of its harmonic spectrum, by frozen waves, found no imaginary mode at its own wavevectors."]}, "run_times": {"this_property": ["Drawing of randomly displaced supercells: 6 s on 4 vCPUs (AMD EPYC).", "r²SCAN+U single point, 40 runs (spin-polarised): from 26 s (144 atoms, 2 k-points) to 2.5 min (240 atoms, 4 k-points) on 16 vCPUs, summing to 48 min.", "PBEsol+U single point, 2 runs (48 atoms, spin-polarised): 11 s (16 k-points) and 29 s (64 k-points) on 16 vCPUs (AMD EPYC).", "PBEsol+U relaxation (48 atoms, 16 k-points, spin-polarised, 7 steps): 26 s on 16 vCPUs (AMD EPYC).", "PBEsol+U single point with band energies, 2 runs (48 atoms, 64 k-points, spin-polarised): 42 s (bands at 22 k-points) and 82 s (bands at 103 k-points) on 16 vCPUs (AMD EPYC).", "PBEsol+U DFPT permittivity and Born charges with their ground state (48 atoms, 36 k-points, further k-points of its own for the field's response, spin-polarised): 2.9 min on 16 vCPUs (AMD EPYC).", "phono3py and FourPhonon, phonon Boltzmann transport with three-phonon scattering and randomly sampled four-phonon processes, after a fit of force constants to given forces (24 atoms, 315 three-phonon q-points): 13 min on 16 vCPUs (AMD EPYC).", "Together these used 18 vCPU-hours."]}}